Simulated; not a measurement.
{"material": "amorphous SiO₂/largely crystalline HfO₂ with an oxide layer of 75% Yb and 25% Ta", "family": "dipole layers between amorphous silica and largely crystalline hafnia", "design": {"dopant": "Yb", "codopant": "Ta", "share": 25}, "added_cations_1e14_per_cm2": {"Ta": 1.81, "Yb": 5.44}, "method": "Learned potentials made this structure. NEP89 quenched the two films, and PET-MAD relaxed them, and then, with every mass set to 25 u, melted the middle of the stack at 5000 K, held it at 3200 K for 4.5 ps, cooled it to 1400 K in 9 ps and then to 100 K, and relaxed it. r²SCAN in VASP at 420 eV (PAW, Γ point, dipole correction) then relaxed it for up to 12 steps, towards 0.12 eV/Å. Atoms tagged 0 stayed where the potentials put them, and those tagged 2 moved as one body. A threshold shift is the vacuum step of a blank, which is the same stack with a layer of HfO₂, less this stack's. The learned potential is poor for open 4f shells, so it melted Lu in place of Yb, and only the DFT relaxation tells the two apart. There Yb is trivalent, with its 4f electrons held in the core, so their levels are left out of the gap. Our DFT code has no PAW file of Eu, Gd or Yb with 4f in the core, so VASP calculated these cells. The undoped ones are our DFT code's.", "check_against_measurements": "This method missed its check: for six elements, differences between mean shifts were 0.32 V off, where 0.25 was allowed and predicting no change gives 0.44. That supports a large change's direction, and not its size. The other quantities are unchecked. No measured shift was compared for Yb.", "limits": "There is no silicon channel, gate metal or fixed charge, and the layer was put at the interface by hand. The potentials have no explicit long-range electrostatics. PET-MAD's energies favour large dipoles more than r²SCAN's do, so it probably exaggerates differences between layers. The slab's free faces can set its gap. The melt's height is fixed by an assumed volume for each oxide, which the added thickness mostly repeats.", "note": "This is one small glass. Its step scatters from glass to glass by 0.6 to 1.2 V, depending on the layer, so only the mean of many is a prediction. A state's shares are of its weight inside VASP's PAW spheres, and another division would give other shares.", "zero_of_the_shifts": "The blank only adds HfO₂ to HfO₂, which should shift nothing, yet its vacuum step lies 0.26 ± 0.05 V from that of the stack with no layer, for an unknown cause. So the zero of these shifts is unsure by about that much, and those from the blank were mostly more negative than the measured ones.", "threshold_shift_of_all_cells_V": {"mean": 0.003, "standard_error": 0.075, "cells": 128, "mean_from_the_stack_with_no_layer": 0.268}, "r2SCAN": {"vacuum_step_hafnia_less_silica_eV": -1.524, "slab_gap_eV": 4.174, "highest_filled_state_shares": {"O": 0.87, "Si": 0.0, "Hf": 0.02, "Yb": 0.11, "Ta": 0.0}, "lowest_empty_state_shares": {"O": 0.13, "Si": 0.0, "Hf": 0.85, "Yb": 0.01, "Ta": 0.01}, "threshold_shift_V": -0.166, "largest_force_left_eV_per_angstrom": 0.216, "dopants": {"Ta": {"effective_coordination_number": 4.76, "oxygen_bond_angstrom": 1.917, "share_of_its_oxygens_on_Si": 0.3, "share_of_its_oxygens_on_Hf": 0.5}, "Yb": {"effective_coordination_number": 5.0, "oxygen_bond_angstrom": 2.199, "share_of_its_oxygens_on_Si": 0.46, "share_of_its_oxygens_on_Hf": 0.54}}, "Si_O_Si_bridges": 39, "oxygens_on_one_Si": 18, "O_O_bonds": 0}, "structure_from_the_learned_potentials": {"cell_angstrom": [10.5, 10.5, 29.0], "elements": "O O O O O O O O O Si O O Si Si O Si Si Si O O O O O O O Si O O O O O Si O O O O O O O O O O Si Si Si O Si O O O Si O O O Si Si O O Si Si Si O Si O Si Si O O Si O Si Si O Hf O O O O O O O Hf Hf O O O Hf Hf O Hf O O O Hf Hf O Hf O O O Hf O O O O O O Hf O O O O Hf O O Hf O Hf Hf O O O O Hf O Hf O O O O O Hf O Hf Hf O Hf Hf O Hf O Hf O O Yb Yb O O O O O Yb Yb Ta Yb Yb O O O O O Ta O O O O", "tags": "1001000100101011101011011101100011011110001100100000001011101111101100002221211212211121211222111111121212112122211111221221121112222212212221221111111111111111111111", "positions_angstrom": [[9.859, 9.325, 13.396], [7.977, 2.748, 6.813], [0.426, 9.484, 7.395], [2.02, 1.908, 10.429], [2.584, 2.646, 5.686], [4.185, 0.449, 6.147], [9.515, 9.741, 5.209], [1.586, 5.721, 9.839], [2.039, 4.202, 7.712], [7.746, 1.691, 8.009], [0.47, 1.847, 12.807], [6.371, 1.012, 7.552], [3.105, 1.707, 9.204], [0.568, 9.525, 5.769], [4.944, 2.704, 14.279], [5.062, 4.383, 9.295], [1.435, 6.197, 11.393], [9.56, 9.828, 8.183], [6.548, 10.197, 10.092], [1.297, 8.131, 5.272], [8.775, 6.326, 9.892], [4.013, 0.462, 9.679], [8.597, 4.931, 5.572], [8.199, 7.928, 11.771], [7.413, 2.132, 9.539], [6.931, 7.491, 16.495], [0.085, 3.268, 6.184], [6.598, 4.823, 13.239], [5.187, 4.497, 10.906], [8.351, 9.051, 7.428], [9.152, 0.88, 8.013], [5.559, 10.349, 6.805], [1.212, 10.106, 11.596], [0.285, 7.592, 11.366], [2.138, 6.81, 7.447], [2.996, 1.085, 12.771], [9.542, 9.046, 9.626], [5.84, 1.521, 11.752], [0.799, 5.182, 12.424], [9.245, 4.48, 8.155], [2.243, 1.184, 7.838], [7.773, 6.522, 7.523], [9.184, 7.764, 10.564], [4.204, 7.84, 11.868], [9.147, 3.828, 6.647], [1.614, 5.299, 5.389], [5.274, 5.154, 12.363], [8.038, 7.598, 5.186], [1.598, 0.23, 5.436], [6.657, 4.666, 8.782], [1.607, 3.85, 6.193], [4.051, 5.562, 8.705], [10.165, 6.702, 6.552], [6.602, 9.758, 5.665], [7.082, 1.091, 10.782], [1.216, 6.734, 6.112], [1.669, 8.236, 13.508], [4.174, 8.935, 13.09], [5.085, 9.764, 9.576], [2.69, 1.112, 6.268], [3.753, 3.822, 14.437], [2.866, 6.939, 11.68], [1.641, 1.184, 11.876], [4.532, 8.546, 10.471], [0.584, 8.919, 12.506], [8.066, 5.465, 8.703], [4.206, 2.973, 9.009], [8.403, 0.86, 11.595], [8.619, 6.443, 6.15], [5.19, 9.317, 8.037], [2.451, 5.576, 8.46], [8.099, 9.102, 5.816], [5.709, 4.048, 21.997], [4.24, 7.548, 23.384], [2.944, 2.301, 23.759], [1.642, 5.81, 20.197], [5.386, 9.298, 23.81], [6.894, 5.696, 20.11], [3.957, 4.617, 15.845], [8.239, 4.049, 21.807], [3.29, 7.456, 15.852], [6.826, 5.798, 22.288], [1.575, 2.301, 22.284], [1.909, 2.372, 20.086], [9.598, 2.459, 19.7], [3.921, 10.499, 15.119], [1.576, 9.3, 22.282], [9.77, 5.813, 16.638], [0.137, 2.298, 23.811], [2.698, 0.532, 19.573], [4.699, 3.621, 19.11], [2.945, 9.303, 23.757], [2.943, 5.804, 23.758], [4.239, 0.548, 23.387], [8.501, 4.136, 19.614], [1.71, 9.233, 20.02], [2.871, 4.251, 19.636], [0.339, 2.291, 16.062], [7.085, 3.865, 18.193], [4.56, 0.695, 19.149], [0.623, 7.451, 19.589], [2.989, 7.55, 21.8], [9.424, 6.16, 19.59], [5.384, 5.797, 23.809], [6.268, 9.104, 16.653], [8.194, 5.801, 23.763], [10.232, 0.509, 18.323], [5.928, 2.035, 18.587], [0.459, 4.051, 21.998], [7.224, 9.41, 20.227], [0.46, 7.55, 21.997], [0.138, 9.3, 23.81], [9.49, 7.549, 23.39], [6.924, 7.675, 14.874], [7.467, 0.618, 18.129], [2.575, 5.734, 16.746], [6.478, 7.353, 18.23], [4.897, 0.886, 13.349], [4.238, 4.047, 23.388], [8.24, 0.55, 21.805], [0.814, 7.17, 17.61], [8.196, 2.302, 23.764], [8.241, 7.548, 21.805], [0.434, 2.47, 18.016], [2.21, 1.255, 17.758], [6.827, 2.3, 22.289], [3.744, 5.875, 18.442], [7.135, 2.209, 20.191], [1.857, 4.085, 17.936], [2.989, 0.55, 21.801], [5.711, 0.55, 21.997], [9.492, 0.548, 23.388], [0.461, 0.55, 21.993], [1.574, 5.801, 22.284], [7.886, 7.624, 19.652], [5.386, 2.299, 23.814], [6.827, 9.299, 22.287], [8.657, 0.502, 19.686], [5.713, 7.549, 21.996], [9.489, 4.049, 23.391], [8.195, 9.302, 23.762], [5.748, 5.416, 18.35], [2.987, 4.05, 21.803], [0.136, 5.8, 23.812], [10.179, 9.349, 16.983], [2.187, 1.322, 15.661], [9.628, 4.21, 17.793], [8.673, 2.776, 14.325], [6.507, 5.788, 16.478], [6.16, 1.961, 16.506], [9.543, 8.793, 19.254], [8.99, 0.796, 13.524], [0.189, 3.75, 14.068], [6.994, 0.215, 16.142], [7.753, 6.696, 13.39], [7.074, 3.783, 15.127], [3.923, 4.83, 13.184], [8.806, 10.457, 15.82], [1.463, 9.738, 15.706], [2.314, 3.14, 14.486], [0.924, 5.364, 15.633], [2.932, 8.881, 14.766], [8.846, 5.376, 14.924], [8.623, 7.566, 16.891], [5.416, 6.786, 12.223], [6.709, 0.409, 14.254]]}, "structure_after_r2SCAN": {"cell_angstrom": [10.5, 10.5, 29.0], "elements": "O O O O O O O O O Si O O Si Si O Si Si Si O O O O O O O Si O O O O O Si O O O O O O O O O O Si Si Si O Si O O O Si O O O Si Si O O Si Si Si O Si O Si Si O O Si O Si Si O Hf O O O O O O O Hf Hf O O O Hf Hf O Hf O O O Hf Hf O Hf O O O Hf O O O O O O Hf O O O O Hf O O Hf O Hf Hf O O O O Hf O Hf O O O O O Hf O Hf Hf O Hf Hf O Hf O Hf O O Yb Yb O O O O O Yb Yb Ta Yb Yb O O O O O Ta O O O O", "tags": "1001000100101011101011011101100011011110001100100000001011101111101100002221211212211121211222111111121212112122211111221221121112222212212221221111111111111111111111", "positions_angstrom": [[9.922, 9.438, 13.328], [7.977, 2.748, 6.813], [0.426, 9.484, 7.395], [2.118, 1.988, 10.456], [2.584, 2.646, 5.686], [4.185, 0.449, 6.147], [9.515, 9.741, 5.209], [1.603, 5.749, 9.84], [2.039, 4.202, 7.712], [7.746, 1.691, 8.009], [0.547, 1.955, 12.797], [6.371, 1.012, 7.552], [3.137, 1.734, 9.189], [0.568, 9.525, 5.769], [4.953, 2.825, 14.177], [5.079, 4.401, 9.293], [1.493, 6.29, 11.371], [9.56, 9.828, 8.183], [6.584, 10.238, 10.071], [1.297, 8.131, 5.272], [8.801, 6.342, 9.877], [4.041, 0.489, 9.658], [8.597, 4.931, 5.572], [8.245, 7.995, 11.73], [7.431, 2.185, 9.515], [7.049, 7.837, 16.429], [0.085, 3.268, 6.184], [6.721, 4.977, 13.244], [5.278, 4.554, 10.896], [8.351, 9.051, 7.428], [9.152, 0.88, 8.013], [5.559, 10.349, 6.805], [1.258, 10.203, 11.522], [0.343, 7.665, 11.328], [2.138, 6.81, 7.447], [2.994, 1.096, 12.883], [9.571, 9.064, 9.618], [5.831, 1.616, 11.648], [0.839, 5.316, 12.429], [9.245, 4.48, 8.155], [2.243, 1.184, 7.838], [7.773, 6.522, 7.523], [9.23, 7.778, 10.537], [4.276, 7.899, 11.807], [9.147, 3.828, 6.647], [1.614, 5.299, 5.389], [5.422, 5.276, 12.315], [8.038, 7.598, 5.186], [1.598, 0.23, 5.436], [6.657, 4.666, 8.782], [1.607, 3.85, 6.193], [4.051, 5.562, 8.705], [10.165, 6.702, 6.552], [6.602, 9.758, 5.665], [7.103, 1.144, 10.748], [1.216, 6.734, 6.112], [1.764, 8.37, 13.433], [4.278, 9.035, 12.988], [5.119, 9.801, 9.557], [2.69, 1.112, 6.268], [3.847, 4.015, 14.329], [2.931, 7.012, 11.634], [1.705, 1.257, 11.879], [4.567, 8.563, 10.398], [0.651, 9.013, 12.446], [8.066, 5.465, 8.703], [4.239, 2.991, 8.992], [8.417, 0.941, 11.582], [8.619, 6.443, 6.15], [5.19, 9.317, 8.037], [2.451, 5.576, 8.46], [8.099, 9.102, 5.816], [6.089, 4.36, 21.736], [4.619, 7.86, 23.123], [3.324, 2.613, 23.498], [1.947, 6.113, 19.964], [5.766, 9.61, 23.548], [7.252, 5.966, 19.875], [4.102, 4.792, 15.729], [8.619, 4.361, 21.546], [3.528, 7.639, 15.712], [7.206, 6.11, 22.026], [1.955, 2.613, 22.023], [2.241, 2.643, 19.857], [9.905, 2.731, 19.495], [4.108, 10.637, 15.05], [1.956, 9.612, 22.021], [9.995, 6.113, 16.619], [0.517, 2.61, 23.55], [3.021, 0.823, 19.307], [5.0, 3.944, 18.942], [3.324, 9.615, 23.495], [3.323, 6.116, 23.497], [4.619, 0.86, 23.126], [8.771, 4.39, 19.361], [2.054, 9.532, 19.773], [3.15, 4.534, 19.418], [0.522, 2.511, 15.893], [7.34, 4.22, 17.854], [4.871, 1.038, 18.91], [0.947, 7.772, 19.386], [3.369, 7.862, 21.538], [9.742, 6.438, 19.253], [5.764, 6.109, 23.548], [6.324, 9.402, 16.606], [8.574, 6.113, 23.502], [10.48, 0.78, 18.089], [6.205, 2.384, 18.381], [0.839, 4.362, 21.736], [7.581, 9.699, 19.975], [0.84, 7.862, 21.735], [0.518, 9.612, 23.548], [9.87, 7.861, 23.128], [7.262, 8.114, 14.832], [7.716, 0.953, 17.932], [2.764, 5.971, 16.584], [6.608, 7.669, 18.165], [4.998, 1.04, 13.298], [4.618, 4.359, 23.126], [8.619, 0.862, 21.544], [1.064, 7.484, 17.407], [8.575, 2.613, 23.503], [8.621, 7.86, 21.544], [0.711, 2.72, 17.823], [2.466, 1.514, 17.512], [7.206, 2.612, 22.028], [3.963, 6.141, 18.252], [7.456, 2.591, 19.935], [2.085, 4.338, 17.77], [3.369, 0.862, 21.54], [6.091, 0.862, 21.736], [9.872, 0.86, 23.127], [0.84, 0.862, 21.732], [1.954, 6.113, 22.022], [8.212, 7.906, 19.353], [5.766, 2.61, 23.553], [7.207, 9.611, 22.026], [8.957, 0.786, 19.45], [6.093, 7.86, 21.735], [9.869, 4.361, 23.13], [8.575, 9.614, 23.501], [5.964, 5.738, 18.193], [3.366, 4.362, 21.542], [0.516, 6.112, 23.551], [10.386, 9.604, 16.816], [2.328, 1.512, 15.376], [9.899, 4.422, 17.607], [8.778, 2.958, 14.279], [6.512, 6.208, 16.3], [6.343, 2.237, 16.33], [9.892, 9.098, 19.085], [9.129, 0.96, 13.47], [0.266, 3.957, 14.068], [7.138, 0.45, 16.014], [7.86, 6.886, 13.417], [7.281, 4.019, 15.163], [4.043, 5.03, 13.105], [8.947, 10.65, 15.671], [1.612, 9.947, 15.552], [2.384, 3.4, 14.328], [1.074, 5.609, 15.547], [3.092, 9.05, 14.639], [8.97, 5.611, 14.972], [8.736, 7.846, 16.974], [5.535, 6.903, 12.159], [6.81, 0.62, 14.131]]}, "run_times": ["melt and quench of 2 cells with the learned potential PET-MAD, 64 runs (166 atoms): 2,061 to 5,567 s each on 4 vCPUs (AMD EPYC, Intel Xeon).", "r²SCAN relaxation in VASP, 128 runs (166 atoms): 935 to 7,889 s each on 16 vCPUs (AMD EPYC, Intel Xeon).", "HSE06 single point in VASP, 4 runs (166 atoms): 1,552 to 1,945 s each on 16 vCPUs (AMD EPYC)."]}